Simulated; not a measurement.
{"formula": "BaAl4Se7", "space_group": "Pc", "property": "relaxed structure and ground state", "method": {"name": "PBEsol", "program": "dft", "in_general": "The crystal is relaxed with density functional theory in a plane-wave PAW code, using PBEsol, a GGA functional, with spin. DFT starts from a learned potential's guess (PET-MAD or PET-OMat) where that lies near the starting structure, and from the starting structure too where the guess goes far. A few collinear magnetic orders are tried wherever a moment survives, and the relaxation keeps the starting symmetry unless such an order lowers it. All this is at 0 K, for perfectly ordered crystals, without zero-point energy, spin–orbit coupling, a Hubbard U or long-range dispersion forces."}, "values": {"volume_Å3_per_atom": 25.87, "density_g_per_cm3": 4.27, "formation_energy_eV_per_atom": -1.073, "band_gap_eV": 2.47, "least_direct_gap_eV": 2.47, "magnetic_order": "none"}, "structure": {"cell": {"a": 7.626, "b": 6.498, "c": 14.65, "beta": 121.2}, "sites": [["Ba", "2a", 0, 0.1496, 0], ["Al", "2a", 0.0764, 0.3478, 0.3221], ["Al", "2a", 0.332, 0.1306, 0.8238], ["Al", "2a", 0.5595, 0.3392, 0.3054], ["Al", "2a", 0.5687, 0.4847, 0.0446], ["Se", "2a", 0.0021, -0.0013, 0.2733], ["Se", "2a", 0.2422, 0.4017, 0.5072], ["Se", "2a", 0.2396, 0.4758, 0.74], ["Se", "2a", 0.4637, 0.0143, 0.2221], ["Se", "2a", 0.5718, 0.1291, 0.0097], ["Se", "2a", 0.7497, 0.469, 0.7412], ["Se", "2a", 0.7857, 0.3528, 0.4926]], "relaxed_in": "PBEsol", "starting_structure": "a measured one from the Crystallography Open Database", "before_relaxation": {"space_group": "Pc", "cell": {"a": 7.556, "b": 6.452, "c": 14.574, "beta": 121.23}, "sites": [["Ba", "2a", 0, 0.1407, 0], ["Al", "2a", 0.0733, 0.3463, 0.3164], ["Al", "2a", 0.3305, 0.1349, 0.8208], ["Al", "2a", 0.5577, 0.3379, 0.304], ["Al", "2a", 0.5623, 0.4901, 0.0431], ["Se", "2a", 0.0007, 0.0005, 0.2641], ["Se", "2a", 0.236, 0.3924, 0.5004], ["Se", "2a", 0.2373, 0.4784, 0.7371], ["Se", "2a", 0.472, 0.0114, 0.2268], ["Se", "2a", 0.5533, 0.1367, 0.0043], ["Se", "2a", 0.7458, 0.474, 0.7389], ["Se", "2a", 0.775, 0.353, 0.4914]]}}, "measured": ["Measured at 93 K: a = 7.556 Å, b = 6.452 Å, c = 14.574 Å and β = 121.23° (Mei et al., Dalton Transactions, 2011; COD 7015593). The relaxed volume is 2.2% larger. In the measured cell, the relaxed fractional coordinates put every atom within 0.11 Å of its measured place."], "notes_on_the_results": {"notes": ["Relaxed BaAl₄Se₇: space group Pc, 24 atoms in the primitive cell, 25.87 Å³ per atom, 4.27 g/cm³", "Neighbours: Ba has 11 Se at 3.34 to 4.15 Å [1 more Se at 4.29 Å]. Al1, Al2, Al3 and Al4 have 4 Se at 2.35 to 2.48 Å [AlSe₄ tetrahedron, angles 97 to 127°]. Se1, Se2 and Se4 have 2 Al at 2.35 to 2.38 Å (99 to 101° apart) and 2 Ba (1 at 3.42 to 3.47 and 1 at 4.01 to 4.15 Å). Se3 and Se6 have 3 Al at 2.42 to 2.48 Å and 1 Ba at 3.85 to 3.87 Å. Se5 has 2 Al at 2.37 Å (99° apart) and 1 Ba at 3.34 Å. Se7 has 2 Al at 2.37 and 2.40 Å (100° apart) and 2 Ba at 3.60 and 3.63 Å. The shortest Al–Al distance is 3.59 Å.", "Formation energy: −1.073 eV per atom, from bcc Ba (space group Im-3m), fcc Al (space group Fm-3m) and trigonal Se (space group P3_121).", "Magnetism: no moments survive from a start with parallel spins.", "Band gap (PBEsol): 2.47 eV, direct, at the zone-boundary point k = (0, 0.5, 0). The valence bands are as high at Γ, to within 0.01 eV. Here k is in the reciprocal axes of the conventional cell."]}, "run_times": {"this_calculation": ["The learned potential PET-MAD, first guess at the structure, which DFT may not use (24 atoms): 9 s on 4 vCPUs (AMD EPYC).", "PBEsol single point (24 atoms, 18 k-points, spin-polarised): 29 s on 4 vCPUs (AMD EPYC).", "PBEsol single point (24 atoms, 64 k-points): 16 s on 16 vCPUs (AMD EPYC).", "PBEsol relaxation (24 atoms, 18 k-points, 6 steps): 36 s on 16 vCPUs (AMD EPYC).", "PBEsol single point with band energies (24 atoms, 18 k-points, bands at 55 k-points): 20 s on 16 vCPUs (AMD EPYC).", "PBEsol single point with band energies (24 atoms, 18 k-points, bands at 10 k-points): 25 s on 4 vCPUs (AMD EPYC).", "Together these used 23 vCPU-minutes."]}}